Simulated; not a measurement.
{"formula": "Fe3Pt", "space_group": "R-3m", "property": "orbital make-up of the electronic states", "method": {"name": "r²SCAN, with Löwdin's projections of the states", "program": "our DFT code", "known_error": "In our tests on 61 crystals, our DFT code and VASP agreed within 0.05 eV on a centre and 1 point on a share nine times in ten, but another choice of orbitals often changes a share by 10 to 60% of itself, and typically moves a centre by 0.1 eV, or by 0.3 for an early metal's d and 0.7 for a metal's p."}, "notes": ["Our DFT code projects the states on free atoms' orbitals, made orthogonal by Löwdin's method, and our own script averages over energy, so counts and shares are approximate.", "A shell's centre is the mean energy of the middle 80% of its filled states, over all its element's atoms, and its marks are the means around their 10% and 90% points. Its count includes its share of the bonds, so a formally empty shell has one too.", "Energies are from the Fermi level, and states are counted down to −12 eV. A shell may have gaps between its marks, so its centre is a mean and needn't be a level. Weight in a distant band can pull a mark far out, and the centre too.", "Densities of states are of both spins, and are converged to about 5%, except beside narrow peaks and in dips. Those at the Fermi level are averaged over about 0.1 eV, so beside a steep edge they take in its tail.", "The rest of the states lies in shells that aren't named, such as most elements' outer s, or in no orbital, as between the atoms. Most metals' empty p shells aren't projected on, so their neighbours' counts and shares take in part of that weight.", "These states are calculated without spin–orbit coupling, which would split Pt 5d.", "The remaining notes are on the crystal's structure and ground state.", "r²SCAN puts the magnetic metals Cr, Fe and Co too low in energy beside many of their compounds, so one that has been made can seem unstable, most of all where that element is among its competing phases.", "r²SCAN can give a metal moments that are too large, or that the real one lacks, and can choose the wrong order."], "caution": "The crystal's structure or ground state is in some doubt; see the notes after the results.", "values": {"filled_shells": {"Fe 3d": {"electrons_per_atom": 6.7, "centre_eV": -2.89, "lower_mark_eV": -5.1, "upper_mark_eV": -1.0}, "Pt 5d": {"electrons_per_atom": 9.0, "centre_eV": -4.33, "lower_mark_eV": -6.3, "upper_mark_eV": -1.7}}, "states_at_the_fermi_level_per_eV_per_atom": 0.51, "mean_states_per_eV_per_atom_in_ranges_from_the_fermi_level": {"−1.5 to 0 eV": 0.9, "−0.3 to 0 eV": 0.55, "0 to 0.3 eV": 0.56, "0 to 1.5 eV": 0.69}, "shares_at_the_fermi_level_percent": {"Fe 3d": 64, "Pt 5d": 15, "the rest": 22}, "states_at_the_fermi_level_per_eV_per_atom_of_its_element": {"Fe 3d": 0.43, "Pt 5d": 0.3}}, "structure": {"cell": {"a": 8.319, "c": 2.617}, "sites": [["Fe", "9d", 0.5, 0, 0.5], ["Pt", "3b", 0, 0, 0.5]], "relaxed_in": "r²SCAN", "starting_structure": "a calculated one from the Alexandria database"}, "ground_state": {"method": "r²SCAN", "program": "our DFT code", "energy_above_hull_meV_per_atom": 60, "magnetic_order": "ferromagnetic"}, "notes_on_the_results": {"notes": ["Within 1.5 eV of the Fermi level the density of states, per eV and atom and averaged over about 0.1 eV, is highest (1.53) at −1.25 eV. Within 1.5 eV of the Fermi level it is lowest (0.51) at the Fermi level.", "The remaining notes are on the crystal's structure and ground state.", "The crystal lies 60 meV per atom above another structure of this formula, one from Alexandria in space group Pm-3n.", "Another structure of this formula, a measured one (COD 1523353) in space group Pm-3m, lies 8 meV per atom below the crystal."]}, "run_times": {"this_property": ["Our DFT code, r²SCAN single point with density of states (4 atoms, 14×14×14 k-mesh, 27×27×27 k-mesh for the density of states, spin-polarised): 62 s on 16 vCPUs (Intel Xeon)."]}}